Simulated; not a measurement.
{"formula": "Ge2TeSe", "space_group": "Pm", "property": "Seebeck coefficient against doping and temperature", "of": {"carriers": "holes"}, "method": {"name": "Boltzmann equation at a constant relaxation time, on HSE06's bands with spin–orbit coupling, as our own script fitted them to its levels and r²SCAN's", "program": "The DFT code and BoltzTraP2 26.3.1", "known_error": "In our tests on five undoped semimetals at 300 K, it had the wrong sign in two, and missed the measured coefficients by 8 to 79 μV/K, while it gave another, Fe₂VAl, a false gap of about 1 eV. In later tests with the DFT code on ScAs and WSi₂, whose bands overlap by over 1 eV, it had the right signs, and missed their small coefficients by up to 7 μV/K. In our tests on 16 doped crystals with gaps under 1 eV in r²SCAN, it missed 66 measured coefficients by 20 μV/K in the median, and nine in ten by under 70."}, "notes": ["BoltzTraP2 interpolated the bands from 630 k-points that symmetry leaves distinct, and misses further points near the edges by about 5 meV.", "The undoped values hang on the gap, and the coefficient above all on the assumption that electrons and holes have the same relaxation time.", "Each mass is that of one parabolic band with as many holes and the same conductivity or Seebeck coefficient. Those are of the holes alone, and count the undoped crystal's own among them.", "The values without an axis are for grains of all orientations side by side. In so low a symmetry the axes are the conductivity's principal ones, which are found anew at each doping and temperature.", "While one sign of carrier conducts, the coefficient depends on how the relaxation time changes with energy, and not on its length. The second set of values has scattering in proportion to the density of states, which in doped crystals missed measurements by more, nearly always falling short, and sometimes had the wrong sign.", "Doping only moves the Fermi level in the static crystal's bands, which is crude at 10²¹ per cm³. Phonon drag and polarons are left out, and whether the crystal can be so doped or so heated isn't calculated."], "caution": "Some of these results are doubtful; see the notes after them.", "values": {"net_doping_per_cm3": [1e+18, 1e+19, 1e+20, 1e+21], "seebeck_coefficient_microvolt_per_K": {"300 K": [202, 97, 92, null], "600 K": [88, 207, 160, null], "900 K": [67, 155, 211, 94]}, "seebeck_coefficient_with_scattering_by_density_of_states_microvolt_per_K": {"300 K": [152, 14, -11, null], "600 K": [118, 70, -3, null], "900 K": [73, 76, 26, 32]}, "seebeck_coefficient_by_axis_microvolt_per_K": {"best conducting": {"300 K": [194, 115, 94, null], "600 K": [174, 240, 162, null], "900 K": [144, 214, 211, 81]}, "second": {"300 K": [228, 81, 86, null], "600 K": [94, 178, 158, null], "900 K": [27, 138, 212, 96]}, "third": {"300 K": [173, 85, 94, null], "600 K": [-50, 175, 159, null], "900 K": [-14, 59, 209, 124]}}, "conductivity_over_relaxation_time_1e18_per_ohm_m_s": {"300 K": [0.26, 1.9, 13, null], "600 K": [0.79, 1.7, 12, null], "900 K": [2.4, 2.8, 11, 85]}, "conductivity_over_relaxation_time_by_axis_1e18_per_ohm_m_s": {"best conducting": {"300 K": [0.33, 2.6, 22, null], "600 K": [0.96, 2.5, 20, null], "900 K": [3.2, 3.9, 18, 130]}, "second": {"300 K": [0.28, 2.1, 11, null], "600 K": [0.79, 1.7, 10, null], "900 K": [2.3, 2.5, 9.7, 77]}, "third": {"300 K": [0.16, 1.0, 5.9, null], "600 K": [0.63, 1.0, 5.9, null], "900 K": [1.9, 1.9, 5.9, 49]}}, "undoped_seebeck_coefficient_microvolt_per_K": {"300 K": 43, "600 K": 43, "900 K": 56}, "undoped_seebeck_coefficient_with_scattering_by_density_of_states_microvolt_per_K": {"300 K": 200, "600 K": 118, "900 K": 72}, "undoped_seebeck_coefficient_by_axis_microvolt_per_K": {"best conducting": {"300 K": 100, "600 K": 136, "900 K": 133}, "second": {"300 K": -131, "600 K": 56, "900 K": 11}, "third": {"300 K": 148, "600 K": -97, "900 K": -20}}, "undoped_conductivity_over_relaxation_time_1e18_per_ohm_m_s": {"300 K": 0.082, "600 K": 0.76, "900 K": 2.4}, "undoped_conductivity_over_relaxation_time_by_axis_1e18_per_ohm_m_s": {"best conducting": {"300 K": 0.096, "600 K": 0.88, "900 K": 3.1}, "second": {"300 K": 0.077, "600 K": 0.75, "900 K": 2.3}, "third": {"300 K": 0.075, "600 K": 0.65, "900 K": 1.9}}, "undoped_carriers_of_each_sign_per_cm3": {"300 K": 2.1e+17, "600 K": 2.6e+18, "900 K": 1.1e+19}, "fermi_level_below_the_valence_band_top_eV": {"300 K": [0.01, 0.12, 0.28, null], "600 K": [0.0, 0.07, 0.24, null], "900 K": [-0.01, 0.03, 0.19, 0.5]}, "conductivity_mass_in_electron_masses": {"300 K": [0.12, 0.15, 0.22, null], "600 K": [0.16, 0.17, 0.23, null], "900 K": [0.21, 0.22, 0.25, 0.33]}, "seebeck_mass_in_electron_masses": {"300 K": [0.11, 0.16, 0.7, null], "600 K": [0.23, 0.3, 0.73, null], "900 K": [0.52, 0.55, 0.8, 1.1]}, "highest_power_factor_over_relaxation_time_1e10_W_per_m_K2_s": {"300 K": 13, "600 K": 44, "900 K": 80}, "doping_at_that_power_factor_per_cm3": {"300 K": 2e+20, "600 K": 4e+20, "900 K": 6e+20}, "seebeck_coefficient_at_that_power_factor_microvolt_per_K": {"300 K": 74, "600 K": 98, "900 K": 121}, "with_a_coefficient_of_at_least_100_microvolt_per_K": {"highest_power_factor_over_relaxation_time_1e10_W_per_m_K2_s": {"300 K": 1.7, "600 K": 43}, "doping_at_that_power_factor_per_cm3": {"300 K": 8e+18, "600 K": 4e+20}, "seebeck_coefficient_at_that_power_factor_microvolt_per_K": {"300 K": 101, "600 K": 102}}, "gap_of_these_bands_eV": 0.11}, "structure": {"cell": {"a": 4.276, "b": 4.045, "c": 5.91, "beta": 94.32}, "sites": [["Ge", "1a", 0, 0, 0], ["Ge", "1b", 0.4645, 0.5, 0.4688], ["Te", "1a", 0.9223, 0, 0.5162], ["Se", "1b", 0.3965, 0.5, 0.03]], "relaxed_in": "r²SCAN+rVV10", "starting_structure": "an ordered model of a disordered alloy, made by putting other elements into a structure from the Materials Project or the Crystallography Open Database and relaxing it with the learned potential PET-OMat"}, "ground_state": {"method": "r²SCAN+rVV10", "program": "dft", "energy_above_hull_meV_per_atom": 58, "magnetic_order": "none"}, "notes_on_the_results": {"notes": ["The bands are r²SCAN's, corrected by a fit to HSE06's own levels at 82 k-points. Near the edges the fit misses a point that is left out of it by about 11 meV, on average.", "The bands have a gap of 0.11 eV, against a gap of 0.05 eV in r²SCAN with spin–orbit coupling. A narrow gap or an overlap can change much with the method, and these results with it.", "Within 0.3 eV of their top, the valence bands have maxima at a point near k = (0.46, 0, 0.4) (2 valleys, with one spin), at a point near k = (0.48, 0, 0.38) (2 valleys, with one spin, 0.16 eV lower) and at a point near k = (0.3, 0.12, −0.38) (4 valleys, with one spin, 0.26 eV lower). Here k is in the reciprocal axes of the conventional cell. Valleys with a barrier of under 15 meV between them count as one. Where the coupling parts the spins, a valley that is named for a point may lie beside it.", "If the real crystal has a gap, even HSE06 may leave it too narrow or closed, since the structure was relaxed without one, which can move the bonds that set it.", "The undoped crystal's own electrons and holes change the coefficient by 10 μV/K or more up to 10¹⁸ per cm³ at 300 K, up to 10¹⁹ at 600 K and up to 10¹⁹ at 900 K, and the second set's often at heavier doping and lower temperature too. Those values hang on the gap, and on giving electrons and holes the same relaxation time.", "A null Seebeck coefficient at one doping is where the Fermi level would lie over 0.5 eV beyond the gap, which wasn't calculated.", "The highest power factor is sought among the dopings of 10¹⁷ to 10²¹ per cm³ that give the coefficient the carriers' own sign, and leave the Fermi level within 0.5 eV of the gap. At 300 and 600 K its coefficient is under 100 μV/K in size, so the carriers' own conduction of heat would leave a poor thermoelectric.", "The remaining notes are on the crystal's structure and ground state.", "The ground state's bands, in r²SCAN+rVV10, touch or overlap only slightly, and that functional can close a real gap."]}, "run_times": {"this_property": ["r²SCAN single point, 2 runs (4 atoms): 5 s (90 k-points) and 8 s (350 k-points) on 4 vCPUs (AMD EPYC).", "r²SCAN single point with band energies, 5 runs (4 atoms, 216 k-points): from 6 s (bands at 20 k-points) to 15 s (bands at 339 k-points) on 4 vCPUs (AMD EPYC), summing to 42 s.", "r²SCAN single point with band energies (4 atoms, 216 k-points, bands at 2,024 k-points): 24 s on 16 vCPUs (AMD EPYC).", "r²SCAN+SOC single point with band energies, 7 runs (4 atoms, 200 k-points): from 9 s (bands at 24 k-points) to 22 s (bands at 131 k-points) on 16 vCPUs (AMD EPYC), summing to 2.1 min.", "r²SCAN+SOC single point with band energies (4 atoms, 200 k-points, bands at 9 k-points): 22 s on 4 vCPUs (AMD EPYC).", "Gaussian-process model of a hybrid's correction to the bands, 4 runs: 2 to 3 s each on 4 vCPUs, summing to 9 s.", "HSE06+SOC single point with band energies, 3 runs (4 atoms, 75 k-points, light settings): from 68 s (bands at 18 k-points) to 73 s (bands at 22 k-points) on 16 vCPUs (AMD EPYC), summing to 3.5 min.", "BoltzTraP2, band interpolation and Boltzmann transport (4 atoms, 12 bands, 630 irreducible k-points): 10 s on 4 vCPUs (Intel Xeon).", "BoltzTraP2, band interpolation and search for valleys (4 atoms, 12 bands, 630 irreducible k-points): 6 s on 4 vCPUs (Intel Xeon).", "Together these used 1.7 vCPU-hours."]}}